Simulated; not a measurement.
{"formula": "NaFeAs2O7", "space_group": "C2", "property": "effective masses", "method": {"name": "r²SCAN+U without spin–orbit coupling or phonons, as the bare bands' conductivity masses, averaged over each edge's carriers at 300 K", "program": "The DFT code and BoltzTraP2 26.3.1"}, "notes": ["A carrier's mass is the harmonic mean over directions.", "The distance to the next band is the least at one k-point, among the states within 0.1 eV of the edge.", "The moments are held in their order, which a real crystal may have lost at 300 K. Another order, even of nearly the same energy, can halve or double a heavy mass.", "Values are capped at 50 mₑ. A heavier mass is only rough, and the interpolation's noise can make it far too light.", "These masses can depend strongly on the U, and with the same U two codes differed by a quarter in one of our tests. Real carriers in such a crystal may hop as small polarons, which are left out.", "The remaining notes are on the crystal's structure and ground state.", "In our tests on oxides, the gap in r²SCAN with a U missed measured ones by 0.5 eV on average, and was about as often too wide as too narrow.", "r²SCAN+U can choose the wrong magnetic order, or give one to a crystal that really has none."], "caution": "Some of these results are doubtful; see the notes after them.", "values": {"electron_mass_mₑ": "over 50", "electron_masses_by_direction_mₑ": {"along b": "over 50", "normal to the bc plane": "over 50", "along c": "over 50"}, "electron_density_of_states_mass_mₑ": 28, "effective_density_of_conduction_states_at_300_K_per_cm3": 3.7e+21, "distance_to_the_next_conduction_band_of_its_spin_eV": 0.06, "hole_mass_mₑ": 10, "hole_masses_by_direction_mₑ": {"at 22° from [101]": 7.4, "along b": 12, "along [10−1]": 14}, "hole_density_of_states_mass_mₑ": 10, "effective_density_of_valence_states_at_300_K_per_cm3": 8.4e+20, "distance_to_the_next_valence_band_of_its_spin_eV": 0.02}, "structure": {"cell": {"a": 6.849, "b": 8.516, "c": 4.728, "beta": 101.45}, "sites": [["Na", "2a", 0, 0, 0], ["Fe", "2a", 0, 0.3867, 0], ["As", "4c", 0.2171, 0.7189, 0.4136], ["O", "2b", 0, 0.8003, 0.5], ["O", "4c", 0.1198, 0.207, 0.2747], ["O", "4c", 0.1686, 0.5459, 0.25], ["O", "4c", 0.2319, 0.3602, 0.8074]], "relaxed_in": "r²SCAN+U (U = 2.5 eV on Fe)", "starting_structure": "a calculated one from the Open Quantum Materials Database"}, "ground_state": {"method": "r²SCAN+U", "program": "dft", "energy_above_hull_meV_per_atom": 0, "magnetic_order": "antiferromagnetic"}, "notes_on_the_results": {"notes": ["Electrons: 90 mₑ along b, 91 normal to the bc plane and 190 along c, with a harmonic mean of 110. Their density-of-states mass, with all bands and valleys, is 28.2 mₑ. At the edge's own wavevector, the next band of its spin lies 0.15 eV higher. Among the states within 0.1 eV of the edge, that vertical distance falls to about 0.06 eV.", "HSE06 puts a band edge in another valley, so the masses may differ from these.", "The magnetic cell is twice as large as the crystal's primitive cell. That folds the bands, so the next band can be the same one, brought from another wavevector."], "on_the_method": {"known_error": "We have no test on magnets or on bands as narrow as its electrons' and holes', whose masses depend strongly on the functional and the U, and whose real carriers often hop as small polarons."}}, "run_times": {"this_property": ["r²SCAN+U single point with band energies, 6 runs (22 atoms, 144 k-points, spin-polarised): from 26 s (bands at 1 k-point) to 3.6 min (bands at 292 k-points) on 16 vCPUs, summing to 10 min.", "BoltzTraP2, band interpolation and Boltzmann transport (22 atoms, 20 bands, 369 irreducible k-points): 8 s on 4 vCPUs (Intel Xeon).", "Together these used 2.7 vCPU-hours."]}}